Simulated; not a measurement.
{"material": "amorphous Zn₆₄Ge₃₀In₆ oxide", "nominal_atomic_percent": {"Ge": 12.88, "In": 2.58, "O": 57.08, "Zn": 27.47}, "how_its_cells_were_made": "The learned potential PET-MAD-S 1.6 cooled 6 melts of about 99 atoms (starting temperature 2900 to 3500 K) at 63 to 78 K/ps, with its pressure corrected to DFT's, to 45% of their starting temperature, and then to 300 K in a few ps. VASP, in r²SCAN+rVV10 without spin, then relaxed each glass's atoms and volume at 0 K. Springs kept the hot anions from pairing. So fast a quench leaves more disorder than a real glass has, and the composition may really crystallise or unmix.", "cell": "Number 3 of 6. One cell's values scatter about the glass's.", "atoms_in_the_cell": {"Ge": 12, "In": 4, "O": 57, "Zn": 27}, "structure": {"method": "A learned potential's quench, last relaxed in r²SCAN+rVV10 by our DFT code.", "cubic_cell_side_angstrom": 10.622, "positions_angstrom": {"Ge": [[5.78, 2.66, 0.04], [2.0, 0.67, 7.49], [0.37, 7.09, 9.58], [3.11, 2.69, 3.16], [1.73, 3.43, 6.63], [8.98, 8.4, 1.28], [2.91, 9.32, 9.41], [7.31, 9.83, 6.62], [0.18, 3.62, 4.07], [0.84, 3.72, 9.55], [2.31, 1.76, 0.25], [6.67, 5.83, 5.16]], "In": [[8.3, 7.58, 8.21], [1.73, 8.06, 6.71], [4.64, 3.52, 5.69], [2.33, 6.09, 4.05]], "O": [[6.37, 7.12, 8.95], [0.2, 7.14, 7.85], [4.98, 9.49, 3.05], [2.51, 10.56, 0.15], [4.15, 5.91, 9.74], [7.09, 1.36, 4.0], [7.14, 9.58, 8.36], [0.29, 5.44, 10.24], [4.22, 1.98, 4.31], [6.18, 4.32, 4.33], [0.66, 1.63, 1.03], [8.43, 5.9, 5.21], [5.95, 3.13, 1.7], [8.25, 8.63, 3.02], [6.58, 4.02, 9.77], [8.48, 5.51, 8.3], [10.06, 7.14, 1.9], [8.26, 1.11, 1.59], [9.25, 0.7, 9.55], [2.01, 3.66, 0.27], [8.84, 4.0, 1.22], [1.74, 4.39, 8.16], [9.34, 2.74, 4.02], [8.29, 8.39, 6.26], [10.11, 10.54, 4.02], [3.5, 4.39, 3.02], [7.35, 8.89, 0.66], [6.24, 1.15, 9.93], [2.67, 7.06, 2.26], [3.26, 8.03, 8.15], [6.02, 7.17, 4.31], [1.26, 9.88, 8.54], [5.69, 6.43, 1.53], [1.67, 7.98, 10.36], [10.23, 9.64, 1.14], [9.82, 3.24, 9.36], [1.94, 10.14, 6.09], [0.64, 5.02, 3.19], [5.75, 5.47, 6.7], [4.26, 8.81, 10.59], [1.91, 9.77, 2.74], [5.82, 2.52, 7.04], [9.4, 7.78, 10.03], [3.34, 1.68, 1.75], [4.15, 2.56, 9.9], [2.97, 2.16, 6.87], [3.6, 0.06, 8.3], [0.51, 1.8, 6.88], [0.32, 4.2, 5.78], [2.83, 4.5, 5.67], [1.49, 2.42, 3.87], [3.29, 7.35, 5.43], [5.79, 9.94, 5.76], [8.4, 0.58, 6.46], [1.57, 1.9, 9.19], [8.4, 3.21, 6.91], [0.58, 7.64, 4.88]], "Zn": [[8.3, 0.0, 3.21], [9.34, 4.9, 6.66], [6.31, 8.08, 2.5], [7.39, 2.18, 5.67], [7.73, 2.74, 2.62], [8.6, 4.65, 10.02], [1.19, 8.19, 1.79], [0.21, 10.43, 10.08], [5.41, 0.46, 4.07], [7.74, 0.11, 10.57], [6.07, 5.86, 10.37], [4.98, 1.34, 8.29], [6.89, 4.13, 7.81], [5.97, 8.85, 9.75], [5.35, 4.83, 2.55], [4.67, 8.5, 4.86], [10.03, 1.16, 5.4], [3.41, 4.28, 9.58], [10.23, 5.27, 1.59], [3.73, 6.95, 0.74], [1.16, 9.49, 4.44], [9.49, 2.15, 0.48], [4.68, 6.76, 7.95], [9.24, 1.8, 8.0], [0.45, 0.42, 2.43], [9.25, 7.68, 4.57], [3.59, 9.96, 1.78]]}}, "density": {"method": "The volume that VASP's r²SCAN+rVV10 gave after the learned potential's quench.", "known_error": "It was 4% from the measured density (root mean square) in 45 oxide glasses and dense films.", "g_per_cm3": 5.55}, "thermal_conductivity": {"method": "Calculated by the harmonic theory of Allen and Feldman, in r²SCAN+rVV10 without spin, by our plane-wave PAW DFT code. That relaxed the cell's atoms again at its volume, to 0.003 eV/Å, and found its force constants by perturbation theory, at 500 eV and Γ. They were interpolated to 4×4×4 wavevectors, with the long-ranged forces of the Born charges. A mode's diffusivity sums its couplings to the others by the heat flux, and we gave that sum's delta function a Gaussian's standard deviation of 0.98 meV, which is four spacings of the lower half of the modes. The modes have Bose–Einstein statistics, and the structure is frozen at every temperature. Anharmonicity, the long free paths of sound waves, any electrons' heat and a film's interfaces are left out.", "known_error": "It usually reads low, and it failed its check on films. For about 55 bulk oxide glasses at room temperature, it gave a median 0.8 of the measured value, and 0.65 to 1.1 for eight in ten. About a quarter of those were measured as diffusivities, which we multiplied by our own heat capacities. For 19 oxide and nitride films the median was 0.8 too, but that range was 0.5 to 1.6, and it predicted the changes between one laboratory's films no better than assuming none. In–Zn and In–Ga–Zn oxides read 0.45 to 0.75, and no oxide of Hf or Zr could be checked. Other temperatures are nearly unchecked, and the cold values can be much lower still, as Si₃N₄'s was at 100 K.", "at_300_k_w_per_m_k": 0.739, "along_x_y_and_z_at_300_k_w_per_m_k": [0.673, 0.739, 0.806], "by_temperature_w_per_m_k": {"100 K": 0.435, "150 K": 0.562, "200 K": 0.645, "250 K": 0.701, "300 K": 0.739, "400 K": 0.786, "500 K": 0.812, "600 K": 0.827}}, "dielectric_response": {"method": "Perturbation theory in r²SCAN+rVV10 by our DFT code, on a shifted 2×2×2 mesh, with the ions' part from the harmonic modes at Γ. One soft mode can dominate that part in a cell.", "known_error": "These weren't themselves checked against measurements. In 356 oxide cells both constants were a median 2% above those of a method in VASP, whose static constant erred by about 25% against measured oxides. That one was 1.6 to 1.8 times too high for five of nine films with much La or Zr, and only 0.4 to 0.6 of the four highest measured constants, those of Nb₂O₅, SrTa₂O₆, LaLuO₃ and a bismuth borate.", "electronic_dielectric_constant": 3.92, "static_dielectric_constant": 15.2, "mean_born_charges_e": {"Ge": 3.5, "In": 3.25, "O": -1.98, "Zn": 2.14}}, "run_times": ["r²SCAN+rVV10 relaxation, perturbation theory with a field and Allen–Feldman sums in our DFT code (100 atoms): 695 s on 16 vCPUs (AMD EPYC)."]}